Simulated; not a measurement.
{"formula": "NaMg2V3O10", "space_group": "P-1", "property": "electric field gradients and quadrupole couplings", "method": {"name": "r²SCAN", "program": "dft", "known_error": "In our tests on 74 crystals, 83 quadrupole couplings of various elements lay typically 10% from the measured ones, and within 25% four times in five, though small ones can be far off."}, "notes": ["The gradients are for atoms at rest. Vzz is the tensor's principal value of largest size. A coupling is the size of eQVzz/h, for the isotope's tabulated quadrupole moment Q (Stone, IAEA, INDC(NDS)-0833, 2021). A site's number counts its element's sites in the structure's order.", "The remaining notes are on the crystal's structure and ground state.", "In a chromate or an alkali metal's vanadate, the gap in r²SCAN can be too wide, as four were by 15 to 23% in our tests."], "caution": "Some of these results are doubtful; see the notes after them.", "values": {"sites": {"Na": {"Vzz_1e21_V_per_m2": 1.17, "asymmetry": 0.33, "Vzz_axis": "at 82° to its shortest bond (to O)", "isotope": "23Na", "quadrupole_coupling_size_MHz": 2.95, "highest_NQR_line_MHz": 1.5}, "Mg1": {"Vzz_1e21_V_per_m2": -0.36, "asymmetry": 0.15, "isotope": "25Mg", "quadrupole_coupling_size_MHz": 1.73, "highest_NQR_line_MHz": 0.516}, "Mg2": {"Vzz_1e21_V_per_m2": -0.45, "asymmetry": 0.77, "isotope": "25Mg", "quadrupole_coupling_size_MHz": 2.17, "highest_NQR_line_MHz": 0.598}, "V1": {"Vzz_1e21_V_per_m2": 3.87, "asymmetry": 0.28, "isotope": "51V", "quadrupole_coupling_size_MHz": 4.86, "highest_NQR_line_MHz": 1.03}, "V2": {"Vzz_1e21_V_per_m2": 3.92, "asymmetry": 0.91, "isotope": "51V", "quadrupole_coupling_size_MHz": 4.92, "highest_NQR_line_MHz": 0.962}, "V3": {"Vzz_1e21_V_per_m2": 7.38, "asymmetry": 0.23, "isotope": "51V", "quadrupole_coupling_size_MHz": 9.27, "highest_NQR_line_MHz": 1.98}, "O1": {"Vzz_1e21_V_per_m2": -2.86, "asymmetry": 0.5, "isotope": "17O", "quadrupole_coupling_size_MHz": 1.77, "highest_NQR_line_MHz": 0.508}, "O2": {"Vzz_1e21_V_per_m2": -2.6, "asymmetry": 0.27, "isotope": "17O", "quadrupole_coupling_size_MHz": 1.61, "highest_NQR_line_MHz": 0.476}, "O3": {"Vzz_1e21_V_per_m2": -2.57, "asymmetry": 0.39, "isotope": "17O", "quadrupole_coupling_size_MHz": 1.59, "highest_NQR_line_MHz": 0.464}, "O4": {"Vzz_1e21_V_per_m2": -2.46, "asymmetry": 0.61, "isotope": "17O", "quadrupole_coupling_size_MHz": 1.52, "highest_NQR_line_MHz": 0.43}, "O5": {"Vzz_1e21_V_per_m2": -2.95, "asymmetry": 0.71, "isotope": "17O", "quadrupole_coupling_size_MHz": 1.83, "highest_NQR_line_MHz": 0.508}, "O6": {"Vzz_1e21_V_per_m2": -3.6, "asymmetry": 0.51, "isotope": "17O", "quadrupole_coupling_size_MHz": 2.23, "highest_NQR_line_MHz": 0.638}, "O7": {"Vzz_1e21_V_per_m2": -2.85, "asymmetry": 0.76, "isotope": "17O", "quadrupole_coupling_size_MHz": 1.76, "highest_NQR_line_MHz": 0.485}, "O8": {"Vzz_1e21_V_per_m2": -2.5, "asymmetry": 0.64, "isotope": "17O", "quadrupole_coupling_size_MHz": 1.55, "highest_NQR_line_MHz": 0.434}, "O9": {"Vzz_1e21_V_per_m2": -3.97, "asymmetry": 0.64, "isotope": "17O", "quadrupole_coupling_size_MHz": 2.46, "highest_NQR_line_MHz": 0.69}, "O10": {"Vzz_1e21_V_per_m2": -3.84, "asymmetry": 0.9, "isotope": "17O", "quadrupole_coupling_size_MHz": 2.37, "highest_NQR_line_MHz": 0.638}}}, "structure": {"cell": {"a": 6.735, "b": 6.76, "c": 9.597, "alpha": 104.83, "beta": 100.33, "gamma": 101.78}, "sites": [["Na", "2i", 0.1447, 0.0206, 0.3678], ["Mg", "2i", 0.2559, 0.4302, 0.7049], ["Mg", "2i", 0.2915, 0.8159, 0.9819], ["V", "2i", 0.2685, 0.3375, 0.0455], ["V", "2i", 0.2729, 0.5727, 0.3861], ["V", "2i", 0.3866, 0.9508, 0.6906], ["O", "2i", 0.0224, 0.2406, 0.0411], ["O", "2i", 0.0582, 0.6345, 0.322], ["O", "2i", 0.2231, 0.3963, 0.4764], ["O", "2i", 0.2267, 0.105, 0.6531], ["O", "2i", 0.2734, 0.7568, 0.7558], ["O", "2i", 0.2871, 0.4964, 0.9333], ["O", "2i", 0.371, 0.1318, 0.9871], ["O", "2i", 0.372, 0.9117, 0.2094], ["O", "2i", 0.4038, 0.481, 0.2429], ["O", "2i", 0.4339, 0.8068, 0.5189]], "relaxed_in": "r²SCAN", "starting_structure": "a measured one from the Crystallography Open Database"}, "ground_state": {"method": "r²SCAN", "program": "dft", "energy_above_hull_meV_per_atom": 0, "magnetic_order": "none"}, "notes_on_the_results": {"notes": ["Where the asymmetry is near 1, Vzz's sign and axis say little."]}, "run_times": {"this_property": ["r²SCAN single point with electric field gradients (32 atoms, 120 k-points): 26 s on 16 vCPUs (AMD EPYC)."]}}